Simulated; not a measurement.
{"material": "amorphous Hf₇₁Al₁₉Zr₁₀ oxynitride with 26% N", "nominal_atomic_percent": {"Al": 7.07, "Hf": 26.43, "N": 16.32, "O": 46.45, "Zr": 3.72}, "how_its_cells_were_made": "The learned potential PET-MAD-S 1.6 cooled 6 melts of about 101 atoms (starting temperature 4300 to 4500 K) at 95 to 99 K/ps, with its pressure corrected to DFT's, to 45% of their starting temperature, and then to 300 K in a few ps. VASP, in r²SCAN+rVV10 without spin, then relaxed each glass's atoms and volume at 0 K. Springs kept the hot anions from pairing. So fast a quench leaves more disorder than a real glass has, and the composition may really crystallise or unmix.", "cell": "Number 3 of 6. One cell's values scatter about the glass's.", "atoms_in_the_cell": {"Al": 6, "Hf": 27, "N": 16, "O": 47, "Zr": 4}, "structure": {"method": "A learned potential's quench, last relaxed in r²SCAN+rVV10 by our DFT code.", "cubic_cell_side_angstrom": 10.584, "positions_angstrom": {"Al": [[5.9, 9.09, 4.85], [3.35, 2.94, 4.48], [5.33, 2.78, 2.38], [6.33, 3.77, 7.25], [10.32, 7.87, 5.62], [7.64, 6.01, 6.01]], "Hf": [[4.85, 5.56, 4.9], [9.26, 9.19, 10.45], [8.28, 7.57, 3.45], [10.5, 1.98, 4.71], [2.51, 10.34, 4.9], [9.48, 3.33, 7.73], [2.12, 2.25, 1.88], [4.21, 2.38, 9.66], [9.77, 6.29, 8.87], [2.49, 8.04, 7.2], [7.71, 0.4, 2.28], [4.36, 9.49, 9.61], [9.7, 0.1, 7.37], [7.02, 0.93, 9.89], [4.68, 0.73, 6.96], [1.39, 0.14, 9.83], [4.2, 10.18, 2.15], [1.66, 5.21, 6.49], [5.24, 6.48, 1.43], [1.87, 2.07, 7.38], [1.95, 4.79, 9.99], [4.82, 5.99, 8.71], [2.33, 7.39, 3.91], [7.04, 4.16, 10.36], [9.89, 2.67, 0.1], [0.24, 9.84, 2.59], [2.06, 7.82, 0.67]], "N": [[6.9, 2.12, 3.3], [8.95, 1.71, 6.2], [9.01, 4.48, 9.52], [3.19, 1.61, 5.75], [1.5, 8.66, 5.47], [3.9, 1.56, 2.78], [5.24, 8.03, 8.45], [5.51, 3.85, 8.9], [2.91, 0.85, 8.56], [0.74, 3.9, 0.98], [0.58, 9.19, 0.65], [5.33, 0.61, 8.93], [6.58, 7.54, 5.43], [0.1, 1.78, 8.77], [6.29, 10.24, 6.26], [2.29, 9.15, 2.72]], "O": [[0.03, 9.59, 8.8], [7.11, 9.86, 3.82], [1.76, 3.34, 3.57], [3.28, 4.32, 5.7], [8.78, 9.15, 1.9], [1.26, 0.83, 3.58], [6.64, 7.42, 2.31], [8.01, 9.97, 8.79], [0.68, 1.22, 0.91], [7.88, 2.38, 8.93], [8.34, 3.24, 1.19], [9.08, 6.62, 5.14], [5.95, 2.33, 6.31], [1.08, 5.86, 4.61], [1.58, 6.51, 2.15], [6.09, 10.38, 1.06], [0.51, 7.0, 7.11], [9.66, 3.55, 3.75], [2.49, 8.77, 9.27], [2.77, 3.51, 8.56], [6.12, 4.54, 1.75], [3.19, 0.27, 0.48], [3.58, 9.64, 6.67], [2.86, 6.09, 8.04], [4.66, 3.86, 3.72], [0.78, 0.6, 6.22], [3.36, 6.88, 5.7], [4.22, 8.36, 0.82], [8.74, 0.7, 0.47], [0.9, 6.54, 10.09], [10.21, 8.34, 3.78], [3.55, 5.98, 10.56], [9.05, 5.83, 2.55], [4.37, 9.53, 4.13], [6.22, 6.04, 10.25], [9.17, 9.11, 6.34], [5.63, 5.39, 6.83], [0.53, 4.69, 8.23], [8.82, 7.38, 10.19], [3.25, 3.3, 0.56], [7.97, 4.32, 6.77], [8.13, 6.81, 7.63], [9.36, 0.73, 3.49], [5.87, 2.35, 0.49], [0.56, 3.38, 6.2], [4.13, 6.54, 3.21], [6.89, 5.13, 4.5]], "Zr": [[7.82, 4.09, 3.06], [0.36, 4.98, 2.8], [7.28, 1.18, 5.19], [7.03, 8.51, 7.39]]}}, "density": {"method": "The volume that VASP's r²SCAN+rVV10 gave after the learned potential's quench.", "known_error": "It was 4% from the measured density (root mean square) in 45 oxide glasses and dense films.", "g_per_cm3": 8.85}, "thermal_conductivity": {"method": "Calculated by the harmonic theory of Allen and Feldman, in r²SCAN+rVV10 without spin, by our plane-wave PAW DFT code. That relaxed the cell's atoms again at its volume, to 0.003 eV/Å, and found its force constants by perturbation theory, at 500 eV and Γ. They were interpolated to 4×4×4 wavevectors, with the long-ranged forces of the Born charges. A mode's diffusivity sums its couplings to the others by the heat flux, and we gave that sum's delta function a Gaussian's standard deviation of 1.2 meV, which is four spacings of the lower half of the modes. The modes have Bose–Einstein statistics, and the structure is frozen at every temperature. Anharmonicity, the long free paths of sound waves, any electrons' heat and a film's interfaces are left out.", "known_error": "It usually reads low, and it failed its check on films. For about 55 bulk oxide glasses at room temperature, it gave a median 0.8 of the measured value, and 0.65 to 1.1 for eight in ten. About a quarter of those were measured as diffusivities, which we multiplied by our own heat capacities. For 19 oxide and nitride films the median was 0.8 too, but that range was 0.5 to 1.6, and it predicted the changes between one laboratory's films no better than assuming none. In–Zn and In–Ga–Zn oxides read 0.45 to 0.75, and no oxide of Hf or Zr could be checked. Other temperatures are nearly unchecked, and the cold values can be much lower still, as Si₃N₄'s was at 100 K.", "at_300_k_w_per_m_k": 0.873, "along_x_y_and_z_at_300_k_w_per_m_k": [0.91, 0.821, 0.888], "by_temperature_w_per_m_k": {"100 K": 0.414, "150 K": 0.579, "200 K": 0.708, "250 K": 0.804, "300 K": 0.873, "400 K": 0.961, "500 K": 1.01, "600 K": 1.04}}, "dielectric_response": {"method": "Perturbation theory in r²SCAN+rVV10 by our DFT code, on a shifted 2×2×2 mesh, with the ions' part from the harmonic modes at Γ. One soft mode can dominate that part in a cell.", "known_error": "These weren't themselves checked against measurements. In 356 oxide cells both constants were a median 2% above those of a method in VASP, whose static constant erred by about 25% against measured oxides. That one was 1.6 to 1.8 times too high for five of nine films with much La or Zr, and only 0.4 to 0.6 of the four highest measured constants, those of Nb₂O₅, SrTa₂O₆, LaLuO₃ and a bismuth borate.", "electronic_dielectric_constant": 5.17, "static_dielectric_constant": 26.5, "mean_born_charges_e": {"Al": 3.06, "Hf": 4.94, "N": -3.17, "O": -2.59, "Zr": 5.19}}, "run_times": ["r²SCAN+rVV10 relaxation, perturbation theory with a field and Allen–Feldman sums in our DFT code (100 atoms): 795 s on 16 vCPUs (AMD EPYC)."]}